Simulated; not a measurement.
{"formula": "ZrSiO4", "space_group": "I4_1/a", "property": "Raman spectrum", "method": {"name": "harmonic modes at Γ, from force constants, Born charges and Raman tensors by perturbation theory in r²SCAN, with Placzek's formula for a powder's areas at 532 nm and 300 K, off resonance", "program": "The DFT code, with our own scripts for the modes, their symmetries and their areas", "known_error": "In our tests on 40 insulators, half of 110 measured Raman lines were met within 1.4%, and nine in ten within 7%; the line of largest area was the one that is measured strongest in 8 of 10 crystals (whose spectra we took from memory), and no efficiency was set against a measured one."}, "notes": ["Strongest means of largest area. Widths aren't calculated, and a narrow line may stand taller.", "Only a few kinds of bond are examined in naming a mode's motion, so it may also stretch others.", "The remaining notes are on the crystal's structure and ground state.", "The measured crystal that matches it was made under high pressure, and may be only metastable at normal pressure.", "A real form can lie above another if it is made at high pressure or temperature. DFT can also misrank two forms, as r²SCAN puts rutile above anatase, and hcp Co above bcc.", "The gap in r²SCAN is typically 20 to 30% too narrow, by our tests."], "structure": {"origin_choice": 2, "cell": {"a": 4.739, "c": 10.534}, "sites": [["Zr", "4a", 0, 0.25, 0.125], ["Si", "4b", 0, 0.25, 0.625], ["O", "16f", 0.1569, 0.0087, 0.2977]], "relaxed_in": "r²SCAN", "starting_structure": "a measured one from the Crystallography Open Database"}, "values": {"lines_allowed_by_symmetry": 13, "strongest_line_cm-1": 402, "strongest_line_percent_of_area": 27, "strongest_line_efficiency_1e-9_per_cm_per_sr": 75, "total_efficiency_1e-9_per_cm_per_sr": 280, "lines": [{"frequency_cm-1": 200, "symmetry": "Eg", "area_percent_of_strongest": 8, "kinetic_energy_and_motion": "Zr 88%"}, {"frequency_cm-1": 237, "symmetry": "Bg", "area_percent_of_strongest": 2, "kinetic_energy_and_motion": "Zr 71%, Si 20%"}, {"frequency_cm-1": 293, "symmetry": "Eg", "area_percent_of_strongest": 12, "kinetic_energy_and_motion": "O 78%, Si 16%"}, {"frequency_cm-1": 323, "symmetry": "Ag", "area_percent_of_strongest": 27, "kinetic_energy_and_motion": "O 100%; turns SiO₄ groups"}, {"frequency_cm-1": 346, "symmetry": "Bg", "area_percent_of_strongest": 45, "kinetic_energy_and_motion": "O 43%, Si 33%, Zr 24%; shifts SiO₄ groups"}, {"frequency_cm-1": 402, "symmetry": "Ag", "area_percent_of_strongest": 100, "kinetic_energy_and_motion": "O 100%; bends SiO₄ groups"}, {"frequency_cm-1": 451, "symmetry": "Eg", "area_percent_of_strongest": 34, "kinetic_energy_and_motion": "O 76%, Si 19%; stretches Zr–O"}, {"frequency_cm-1": 461, "symmetry": "Bg", "area_percent_of_strongest": 24, "kinetic_energy_and_motion": "O 97%; bends SiO₄ groups"}, {"frequency_cm-1": 552, "symmetry": "Eg", "area_percent_of_strongest": 40, "kinetic_energy_and_motion": "O 74%, Si 25%; bends SiO₄ groups"}, {"frequency_cm-1": 604, "symmetry": "Bg", "area_percent_of_strongest": 5, "kinetic_energy_and_motion": "O 89%; bends SiO₄ groups"}, {"frequency_cm-1": 845, "symmetry": "Bg", "area_percent_of_strongest": 40, "kinetic_energy_and_motion": "O 63%, Si 36%; stretches Si–O antisymmetrically"}, {"frequency_cm-1": 862, "symmetry": "Ag", "area_percent_of_strongest": "<1", "kinetic_energy_and_motion": "O 100%; stretches Si–O symmetrically"}, {"frequency_cm-1": 890, "symmetry": "Eg", "area_percent_of_strongest": 40, "kinetic_energy_and_motion": "O 67%, Si 33%; stretches Si–O antisymmetrically"}], "optical_modes_by_where_symmetry_allows_them": {"Raman": "3Ag + 5Bg + 5Eg", "infrared": "4Au + 4Eu", "neither Raman nor infrared": "3Bu"}, "mean_electronic_permittivity": 4.23}, "measured": ["Measured on ZrSiO4 (phase not stated): electronic permittivity 3.8 (from refractive index squared).", "Measured on ZrSiO4 (zircon, I41/amd): electronic permittivity 3.84 (at optical frequencies, approximate).", "Measured on ZrSiO4 (zircon, I41/amd): electronic permittivity 3.84 (above 10^12 Hz)."], "ground_state": {"method": "r²SCAN", "program": "dft", "energy_above_hull_meV_per_atom": 69, "magnetic_order": "none"}, "notes_on_the_results": {"notes": ["In the vibration at 402 cm⁻¹, with the largest move of an atom taken as 0.1 Å, the first-order changes of length include −0.06 to +0.07 Å for Zr–O (2.15 to 2.27 Å long, and changing most at 2.15).", "A separate calculation of its harmonic spectrum, by frozen waves, found no imaginary mode at its own wavevectors.", "The remaining notes are on the crystal's structure and ground state.", "The crystal lies 69 meV per atom above another structure of this formula, a measured one (COD 9005518) in space group I4_1/amd."]}, "run_times": {"this_property": ["r²SCAN DFPT Γ-point phonons, permittivity and Born charges with their ground state (12 atoms, 75 k-points, further k-points of its own for the field's response): 12 s on 16 vCPUs (AMD EPYC).", "r²SCAN DFPT Raman tensors and χ⁽²⁾ with their ground state (12 atoms, 4×4×4 k-mesh, further k-points of its own for the field's response): 11 s on 16 vCPUs (AMD EPYC).", "Together these used 6.1 vCPU-minutes."]}}